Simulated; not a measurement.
{"series": "Guests in place of Nb at 0.0 and 4.6 Å in Nb(110)", "what_changes": "the guest", "about": "These values are gathered from the members' own records, and the series may have further members that aren't given here. A pair of members is compared in the methods that have both. The methods disagree on it if two put it in opposite orders, each by more than any stated margin, and it's otherwise too close to tell if one is within that margin. Signs are counted likewise. A percentage is null where the mean size is within the margin. Agreement between methods doesn't show that they're right.", "quantities": [{"quantity": "the formation energy at the inner site, in eV", "methods_and_checks": ["Plane-wave PAW DFT in VASP 6.6.1, with its usual datasets at 450 eV. rev-vdW-DF2 made the structures, from the proposals of the learned potential PET-MAD. RPBE, BEEF-vdW and r²SCAN+rVV10 are single points on those, with all lengths scaled to each one's own lattice. The face is an ideal one, in a small cell with no other defect, and energies are electronic unless they say otherwise. The outer site is that element's outermost, and the inner one the deepest that was calculated on the same sublattice, each with its depth under the face's outermost atoms. B, C, N, O, P, S, the halogens, Ga, As, In and Sb are counted from their hydrides less H2, H from H2, Mn from its free atom, and the rest from their solids. Our check against measurements, mostly quoted ones, had only lone atoms in pure metals, with no halogen and only two on a lattice site. It added the interstitials' zero-point energies. For the deepest H's energy against the enthalpy of solution in the bulk, in 14 cases (H), rev-vdW-DF2 was off by a mean 0.11 eV (24% of their mean size), and by 21% in the changes between them, which met our mark. The first figure is 42% in RPBE, 52% in BEEF-vdW and 23% in r²SCAN+rVV10. For the face's state against the deepest, beside the enthalpy of segregation, in 15 cases (C, S, Si and H), rev-vdW-DF2 was off by a mean 0.29 eV (23% of their mean size), and by 56% in the changes between them, which missed our mark. The first figure is 25% in RPBE, 25% in BEEF-vdW and 30% in r²SCAN+rVV10. Those on a lattice site were off by 0.70 eV (50%) and 0.75 eV (79%), against measurements that we had marked beforehand as weak."], "members": [{"member": "H", "note": "At 0.0 Å the guest lies 1.5 Å off the site, at the side of the vacancy, whose own cost these energies include. At 4.6 Å the guest lies 1.4 Å off the site, at the side of the vacancy, whose own cost these energies include. The state at 0.0 Å isn't the lowest that was found. A structure with the guest over 2.4 Å from the site lies 0.25 eV lower, in rev-vdW-DF2 on the structures' mesh, and such structures weren't sought for themselves. The state at 2.2 Å isn't the lowest that was found. A structure with one of the film's atoms moved by over 1.5 Å lies 1.25 eV lower, in rev-vdW-DF2 on the structures' mesh, and such structures weren't sought for themselves.", "rev-vdW-DF2": 2.05, "RPBE": 2.04, "BEEF-vdW": 2.24, "r²SCAN+rVV10": 2.05}, {"member": "B", "note": "At 0.0 Å the guest lies 0.9 Å off the site, beside or over the vacancy, rather than in it."}, {"member": "C", "note": "At 0.0 Å the guest lies 1.3 Å off the site, beside or over the vacancy, rather than in it. At 4.6 Å the guest lies 1.4 Å off the site, beside or over the vacancy, rather than in it. The state at 2.2 Å isn't the lowest that was found. A structure with one of the film's atoms moved by over 1.5 Å lies 1.78 eV lower, in rev-vdW-DF2 on the structures' mesh, and such structures weren't sought for themselves.", "rev-vdW-DF2": 2.94, "RPBE": 3.22, "BEEF-vdW": 3.12, "r²SCAN+rVV10": 3.13}, {"member": "N", "note": "At 0.0 Å the guest lies 1.4 Å off the site, beside or over the vacancy, rather than in it. At 4.6 Å the guest lies 1.6 Å off the site, beside or over the vacancy, rather than in it. The state at 2.2 Å isn't the lowest that was found. A structure with one of the film's atoms moved by over 1.5 Å lies 1.63 eV lower, in rev-vdW-DF2 on the structures' mesh, and such structures weren't sought for themselves.", "r²SCAN+rVV10": 0.7}, {"member": "O", "note": "At 0.0 Å the guest lies 1.7 Å off the site, beside or over the vacancy, rather than in it. At 4.6 Å the guest lies 1.5 Å off the site, beside or over the vacancy, rather than in it. The state at 0.0 Å isn't the lowest that was found. A structure with the guest over 2.4 Å from the site lies 0.43 eV lower, in rev-vdW-DF2 on the structures' mesh, and such structures weren't sought for themselves. The state at 2.2 Å isn't the lowest that was found. A structure with one of the film's atoms moved by over 1.5 Å lies 0.28 eV lower, in rev-vdW-DF2 on the structures' mesh, and such structures weren't sought for themselves."}, {"member": "F", "note": "At 4.6 Å the guest lies 1.2 Å off the site, beside or over the vacancy, rather than in it.", "rev-vdW-DF2": 1.8, "RPBE": 2.17, "BEEF-vdW": 1.97, "r²SCAN+rVV10": 1.61}, {"member": "Mg"}, {"member": "Al", "BEEF-vdW": -0.7}, {"member": "Si", "rev-vdW-DF2": -1.1, "RPBE": -1.03, "BEEF-vdW": -1.05, "r²SCAN+rVV10": -1.25}, {"member": "P", "rev-vdW-DF2": -1.53, "RPBE": -0.9, "r²SCAN+rVV10": -1.54}, {"member": "S", "note": "At 0.0 Å the guest lies 1.2 Å off the site, beside or over the vacancy, rather than in it. The state at 2.2 Å has a whole plane of the film shifted sideways by 0.3 Å, so its energy may depend on the slab's size.", "RPBE": 0.08}, {"member": "Sc", "rev-vdW-DF2": 0.6, "BEEF-vdW": 0.6}, {"member": "Ti", "rev-vdW-DF2": 0.06, "RPBE": 0.07, "BEEF-vdW": 0.08, "r²SCAN+rVV10": 0.07}, {"member": "Cu"}, {"member": "Zn", "rev-vdW-DF2": 0.02, "RPBE": 0.05, "BEEF-vdW": 0.07, "r²SCAN+rVV10": -0.05}, {"member": "Ga", "rev-vdW-DF2": -2.21, "RPBE": -1.83, "BEEF-vdW": -2.02, "r²SCAN+rVV10": -2.45}, {"member": "As", "rev-vdW-DF2": -1.92, "RPBE": -1.31, "BEEF-vdW": -1.68, "r²SCAN+rVV10": -1.97}, {"member": "Br", "note": "At 0.0 Å the guest lies 2.0 Å off the site, beside or over the vacancy, rather than in it. The state at 0.0 Å isn't the lowest that was found. A structure with the guest over 2.4 Å from the site lies 0.04 eV lower, in rev-vdW-DF2 on the structures' mesh, and such structures weren't sought for themselves.", "rev-vdW-DF2": 1.42, "RPBE": 2.2, "BEEF-vdW": 1.86, "r²SCAN+rVV10": 1.57}, {"member": "Mo"}, {"member": "Ru", "rev-vdW-DF2": -1.07, "RPBE": -1.06, "BEEF-vdW": -1.07, "r²SCAN+rVV10": -1.21}, {"member": "Rh", "rev-vdW-DF2": -1.35, "RPBE": -1.32, "BEEF-vdW": -1.3, "r²SCAN+rVV10": -1.47}, {"member": "Pd"}, {"member": "Ag", "r²SCAN+rVV10": 0.5}, {"member": "In", "rev-vdW-DF2": -2.26, "RPBE": -1.77, "BEEF-vdW": -2.06, "r²SCAN+rVV10": -2.48}, {"member": "Sn"}, {"member": "Sb", "rev-vdW-DF2": -2.3, "RPBE": -1.76, "BEEF-vdW": -2.13, "r²SCAN+rVV10": -2.53}, {"member": "I", "note": "At 0.0 Å the guest lies 2.0 Å off the site, beside or over the vacancy, rather than in it."}, {"member": "Hf"}, {"member": "Ta", "rev-vdW-DF2": -0.02, "RPBE": -0.02, "BEEF-vdW": -0.02, "r²SCAN+rVV10": -0.02}, {"member": "W", "RPBE": -0.1, "BEEF-vdW": -0.09, "r²SCAN+rVV10": -0.1}, {"member": "Pt", "rev-vdW-DF2": -1.92, "RPBE": -1.85, "BEEF-vdW": -1.77, "r²SCAN+rVV10": -2.11}]}, {"quantity": "the energy at the outer site over that at the inner, in eV", "methods_and_checks": ["Plane-wave PAW DFT in VASP 6.6.1, with its usual datasets at 450 eV. rev-vdW-DF2 made the structures, from the proposals of the learned potential PET-MAD. RPBE, BEEF-vdW and r²SCAN+rVV10 are single points on those, with all lengths scaled to each one's own lattice. The face is an ideal one, in a small cell with no other defect, and energies are electronic unless they say otherwise. The outer site is that element's outermost, and the inner one the deepest that was calculated on the same sublattice, each with its depth under the face's outermost atoms. B, C, N, O, P, S, the halogens, Ga, As, In and Sb are counted from their hydrides less H2, H from H2, Mn from its free atom, and the rest from their solids. Our check against measurements, mostly quoted ones, had only lone atoms in pure metals, with no halogen and only two on a lattice site. It added the interstitials' zero-point energies. For the deepest H's energy against the enthalpy of solution in the bulk, in 14 cases (H), rev-vdW-DF2 was off by a mean 0.11 eV (24% of their mean size), and by 21% in the changes between them, which met our mark. The first figure is 42% in RPBE, 52% in BEEF-vdW and 23% in r²SCAN+rVV10. For the face's state against the deepest, beside the enthalpy of segregation, in 15 cases (C, S, Si and H), rev-vdW-DF2 was off by a mean 0.29 eV (23% of their mean size), and by 56% in the changes between them, which missed our mark. The first figure is 25% in RPBE, 25% in BEEF-vdW and 30% in r²SCAN+rVV10. Those on a lattice site were off by 0.70 eV (50%) and 0.75 eV (79%), against measurements that we had marked beforehand as weak."], "members": [{"member": "H", "note": "At 0.0 Å the guest lies 1.5 Å off the site, at the side of the vacancy, whose own cost these energies include. At 4.6 Å the guest lies 1.4 Å off the site, at the side of the vacancy, whose own cost these energies include. The state at 0.0 Å isn't the lowest that was found. A structure with the guest over 2.4 Å from the site lies 0.25 eV lower, in rev-vdW-DF2 on the structures' mesh, and such structures weren't sought for themselves. The state at 2.2 Å isn't the lowest that was found. A structure with one of the film's atoms moved by over 1.5 Å lies 1.25 eV lower, in rev-vdW-DF2 on the structures' mesh, and such structures weren't sought for themselves.", "rev-vdW-DF2": -1.43, "RPBE": -1.41, "BEEF-vdW": -1.54, "r²SCAN+rVV10": -1.5}, {"member": "B", "note": "At 0.0 Å the guest lies 0.9 Å off the site, beside or over the vacancy, rather than in it.", "BEEF-vdW": -0.8, "r²SCAN+rVV10": -0.73}, {"member": "C", "note": "At 0.0 Å the guest lies 1.3 Å off the site, beside or over the vacancy, rather than in it. At 4.6 Å the guest lies 1.4 Å off the site, beside or over the vacancy, rather than in it. The state at 2.2 Å isn't the lowest that was found. A structure with one of the film's atoms moved by over 1.5 Å lies 1.78 eV lower, in rev-vdW-DF2 on the structures' mesh, and such structures weren't sought for themselves.", "rev-vdW-DF2": -1.5, "RPBE": -1.5, "BEEF-vdW": -1.59, "r²SCAN+rVV10": -1.6}, {"member": "N", "note": "At 0.0 Å the guest lies 1.4 Å off the site, beside or over the vacancy, rather than in it. At 4.6 Å the guest lies 1.6 Å off the site, beside or over the vacancy, rather than in it. The state at 2.2 Å isn't the lowest that was found. A structure with one of the film's atoms moved by over 1.5 Å lies 1.63 eV lower, in rev-vdW-DF2 on the structures' mesh, and such structures weren't sought for themselves.", "rev-vdW-DF2": -1.25, "RPBE": -1.22, "BEEF-vdW": -1.33, "r²SCAN+rVV10": -1.27}, {"member": "O", "note": "At 0.0 Å the guest lies 1.7 Å off the site, beside or over the vacancy, rather than in it. At 4.6 Å the guest lies 1.5 Å off the site, beside or over the vacancy, rather than in it. The state at 0.0 Å isn't the lowest that was found. A structure with the guest over 2.4 Å from the site lies 0.43 eV lower, in rev-vdW-DF2 on the structures' mesh, and such structures weren't sought for themselves. The state at 2.2 Å isn't the lowest that was found. A structure with one of the film's atoms moved by over 1.5 Å lies 0.28 eV lower, in rev-vdW-DF2 on the structures' mesh, and such structures weren't sought for themselves.", "rev-vdW-DF2": -1.33, "RPBE": -1.49, "BEEF-vdW": -1.55, "r²SCAN+rVV10": -1.39}, {"member": "Mg", "BEEF-vdW": -0.96, "r²SCAN+rVV10": -1.03}, {"member": "Al", "BEEF-vdW": -0.24}, {"member": "Si"}, {"member": "P"}, {"member": "S", "note": "At 0.0 Å the guest lies 1.2 Å off the site, beside or over the vacancy, rather than in it. The state at 2.2 Å has a whole plane of the film shifted sideways by 0.3 Å, so its energy may depend on the slab's size.", "rev-vdW-DF2": -1.37, "RPBE": -1.66, "BEEF-vdW": -1.61, "r²SCAN+rVV10": -1.5}, {"member": "Sc", "RPBE": -0.92}, {"member": "Ti", "rev-vdW-DF2": -0.17, "RPBE": -0.15, "BEEF-vdW": -0.17, "r²SCAN+rVV10": -0.13}, {"member": "Cu", "rev-vdW-DF2": -0.36, "RPBE": -0.42, "r²SCAN+rVV10": -0.34}, {"member": "Zn", "RPBE": -0.51, "BEEF-vdW": -0.55}, {"member": "Ga", "rev-vdW-DF2": -0.4, "RPBE": -0.44}, {"member": "As", "RPBE": -0.9, "BEEF-vdW": -0.9, "r²SCAN+rVV10": -0.87}, {"member": "Br", "note": "At 0.0 Å the guest lies 2.0 Å off the site, beside or over the vacancy, rather than in it. The state at 0.0 Å isn't the lowest that was found. A structure with the guest over 2.4 Å from the site lies 0.04 eV lower, in rev-vdW-DF2 on the structures' mesh, and such structures weren't sought for themselves.", "rev-vdW-DF2": -2.94, "RPBE": -3.34, "BEEF-vdW": -3.27, "r²SCAN+rVV10": -3.23}, {"member": "Mo", "RPBE": 0.34, "BEEF-vdW": 0.34, "r²SCAN+rVV10": 0.42}, {"member": "Ru", "RPBE": 0.31, "BEEF-vdW": 0.31, "r²SCAN+rVV10": 0.46}, {"member": "Rh", "rev-vdW-DF2": 0.18, "RPBE": 0.08, "BEEF-vdW": 0.06}, {"member": "Pd", "rev-vdW-DF2": -0.16, "BEEF-vdW": -0.32, "r²SCAN+rVV10": -0.13}, {"member": "Ag", "BEEF-vdW": -0.75, "r²SCAN+rVV10": -0.55}, {"member": "In", "rev-vdW-DF2": -0.86, "RPBE": -0.9, "BEEF-vdW": -0.92}, {"member": "Sn", "rev-vdW-DF2": -0.94, "RPBE": -0.97, "BEEF-vdW": -0.98, "r²SCAN+rVV10": -0.92}, {"member": "Sb", "rev-vdW-DF2": -1.17, "RPBE": -1.21, "BEEF-vdW": -1.19, "r²SCAN+rVV10": -1.2}, {"member": "I", "note": "At 0.0 Å the guest lies 2.0 Å off the site, beside or over the vacancy, rather than in it.", "rev-vdW-DF2": -2.6, "RPBE": -2.92, "BEEF-vdW": -2.83, "r²SCAN+rVV10": -2.75}, {"member": "Hf", "RPBE": -0.39, "BEEF-vdW": -0.36}, {"member": "Ta", "rev-vdW-DF2": 0.17, "RPBE": 0.18, "BEEF-vdW": 0.2, "r²SCAN+rVV10": 0.21}, {"member": "W", "rev-vdW-DF2": 0.55, "RPBE": 0.51, "BEEF-vdW": 0.54, "r²SCAN+rVV10": 0.61}, {"member": "Pt", "rev-vdW-DF2": 0.16, "RPBE": 0.02, "BEEF-vdW": 0.0}]}]}